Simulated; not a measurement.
{"formula": "Mg2VRh3", "space_group": "P4/mmm", "property": "electric field gradients and quadrupole couplings", "method": {"name": "r²SCAN", "program": "dft", "known_error": "In our tests on 74 crystals, none a known magnet or with a U, 83 quadrupole couplings lay typically 10% from the measured ones, but small ones can be far off, and in four salts with nearly degenerate d orbitals Fe's Mössbauer splittings were mostly 1.6 to 3 times too large."}, "notes": ["The gradients are for atoms at rest. Vzz is the tensor's principal value of largest size. A coupling is the size of eQVzz/h, for the isotope's tabulated quadrupole moment Q (Stone, IAEA, INDC(NDS)-0833, 2021). A site's number counts its element's sites in the structure's order.", "The gradients are those of the magnetic state, whose order, uneven filling of the orbitals or slight distortion can give a site a gradient or an asymmetry that the structure's symmetry forbids. Where it makes a site's atoms differ, the largest is given. An NQR line leaves out the hyperfine field of that order, which would split it.", "The remaining notes are on the crystal's structure and ground state.", "r²SCAN can give a metal moments that are too large, or that the real one lacks, and can choose the wrong order."], "caution": "Some of these results are doubtful; see the notes after them.", "structure": {"cell": {"a": 3.036, "c": 9.314}, "sites": [["Mg", "2g", 0, 0, 0.3364], ["V", "1a", 0, 0, 0], ["Rh", "1d", 0.5, 0.5, 0.5], ["Rh", "2h", 0.5, 0.5, 0.1543]], "relaxed_in": "r²SCAN", "starting_structure": "a calculated one from the Alexandria database"}, "values": {"sites": {"Mg": {"Vzz_1e21_V_per_m2": 0.06, "asymmetry": 0.0, "isotope": "25Mg", "quadrupole_coupling_size_MHz": 0.273, "highest_NQR_line_MHz": 0.082}, "V": {"Vzz_1e21_V_per_m2": 1.87, "asymmetry": 0.0, "Vzz_axis": "along c", "isotope": "51V", "quadrupole_coupling_size_MHz": 2.35, "highest_NQR_line_MHz": 0.504}, "Rh1": {"Vzz_1e21_V_per_m2": 4.2, "asymmetry": 0.0}, "Rh2": {"Vzz_1e21_V_per_m2": -3.83, "asymmetry": 0.0}}}, "ground_state": {"method": "r²SCAN", "program": "dft", "energy_above_hull_meV_per_atom": 39, "magnetic_order": "antiferromagnetic", "kind_of_order_is_decided_in_this_method": false}, "notes_on_the_results": {"notes": ["By Löwdin's projections, V's d orbitals hold 3.76 electrons, and dxy + dx²−y² − (dxz + dyz)/2 − dz² is +0.11, with z along the axis of Vzz. These counts move charge from anions to cations, so they compare only between sites with like neighbours, and to about 0.03 electron. A positive imbalance makes Vzz more positive, but uneven p orbitals, which aren't counted, often outweigh it.", "At Mg, Rh1 and Rh2, a coarser mesh of k-points may change the gradient by up to a quarter, or by 0.04 × 10²¹ V/m² where it is small.", "The remaining notes are on the crystal's structure and ground state.", "The crystal lies 39 meV per atom above another structure of this formula, one built by analogy with a form of Mg₂TiRh₃, in space group Cmmm.", "The magnetic order is undecided, since the lowest states are too close to rank with confidence."]}, "run_times": {"this_property": ["r²SCAN single point with electric field gradients, 2 runs (12 atoms, spin-polarised): 28 s (512 k-points) and 37 s (1,156 k-points) on 16 vCPUs (AMD EPYC).", "r²SCAN single point (12 atoms, 512 k-points, spin-polarised): 23 s on 16 vCPUs (AMD EPYC).", "Together these used 23 vCPU-minutes."]}}